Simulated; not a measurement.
{"material": "amorphous Bi₃₉Al₂₁W₁₀Te₃₀ oxide", "nominal_atomic_percent": {"Al": 7.5, "Bi": 13.93, "O": 64.29, "Te": 10.71, "W": 3.57}, "how_its_cells_were_made": "The learned potential PET-MAD-S 1.6 cooled 6 melts of about 101 atoms (starting temperature 3600 to 4000 K) at 80 to 88 K/ps, with its pressure corrected to DFT's, to 45% of their starting temperature, and then to 300 K in a few ps. VASP, in r²SCAN+rVV10 without spin, then relaxed each glass's atoms and volume at 0 K. Springs kept the hot anions from pairing. So fast a quench leaves more disorder than a real glass has, and the composition may really crystallise or unmix.", "cell": "Number 5 of 5. One cell's values scatter about the glass's.", "atoms_in_the_cell": {"Al": 8, "Bi": 14, "O": 67, "Te": 11, "W": 4}, "structure": {"method": "A learned potential's quench, last relaxed in r²SCAN+rVV10 by our DFT code.", "cubic_cell_side_angstrom": 11.865, "positions_angstrom": {"Al": [[11.22, 7.62, 3.63], [10.24, 4.02, 7.57], [9.88, 10.04, 7.04], [6.46, 7.3, 3.38], [7.36, 3.07, 8.24], [10.53, 11.57, 11.48], [0.77, 9.72, 5.67], [6.15, 5.78, 7.53]], "Bi": [[2.02, 5.08, 10.1], [5.99, 4.61, 10.86], [2.94, 8.03, 3.65], [11.6, 1.08, 6.62], [5.03, 7.8, 10.32], [2.62, 0.65, 4.15], [7.97, 0.77, 1.43], [3.27, 6.88, 7.23], [6.12, 1.68, 5.57], [3.36, 2.77, 7.57], [6.65, 8.88, 6.65], [0.97, 5.04, 1.99], [9.43, 7.11, 9.0], [4.03, 4.92, 4.41]], "O": [[4.46, 0.01, 5.24], [6.35, 0.02, 0.07], [2.54, 6.56, 5.28], [1.96, 7.42, 9.39], [6.7, 9.24, 11.31], [11.33, 1.13, 10.61], [11.22, 3.71, 6.13], [10.6, 7.14, 10.86], [5.65, 7.29, 8.32], [4.61, 2.73, 11.84], [0.97, 11.57, 2.64], [1.13, 6.4, 0.18], [9.45, 10.34, 10.67], [6.71, 6.62, 10.95], [9.67, 8.34, 3.92], [11.8, 1.11, 4.39], [2.14, 10.8, 5.46], [1.69, 8.94, 1.68], [2.58, 2.9, 10.07], [10.76, 2.82, 8.77], [1.34, 8.78, 7.1], [10.3, 3.76, 11.43], [7.66, 6.12, 3.76], [6.63, 3.9, 5.07], [5.93, 10.82, 6.98], [0.27, 10.75, 11.11], [6.04, 1.47, 3.05], [8.62, 3.54, 7.12], [6.48, 4.55, 8.74], [6.4, 7.54, 1.65], [3.44, 10.94, 2.8], [4.14, 5.56, 10.3], [1.76, 1.57, 6.81], [6.98, 2.6, 0.88], [0.26, 2.31, 1.79], [4.16, 9.77, 0.4], [0.2, 11.44, 8.34], [5.39, 4.28, 2.44], [6.14, 2.01, 7.67], [11.36, 5.95, 4.22], [9.6, 1.74, 2.87], [7.84, 9.2, 8.6], [4.77, 5.46, 6.52], [6.93, 8.88, 4.11], [11.19, 7.25, 1.89], [3.58, 2.1, 2.12], [1.55, 4.11, 4.48], [7.59, 6.12, 6.56], [4.18, 8.99, 6.13], [8.23, 2.75, 9.75], [8.55, 9.82, 5.88], [10.56, 5.62, 8.11], [5.17, 10.23, 9.59], [9.13, 1.01, 11.46], [4.9, 6.93, 4.0], [9.3, 11.39, 8.07], [0.63, 8.56, 4.36], [2.22, 10.16, 9.42], [8.22, 9.65, 1.8], [10.57, 11.64, 1.4], [2.4, 4.73, 7.79], [4.23, 2.67, 5.55], [2.3, 4.13, 0.5], [3.72, 0.31, 11.0], [11.19, 10.65, 6.01], [2.57, 6.17, 2.67], [10.43, 8.55, 7.83]], "Te": [[0.55, 5.16, 5.63], [7.77, 8.2, 0.58], [8.09, 10.86, 9.43], [11.86, 7.89, 0.23], [8.17, 4.94, 5.14], [8.57, 9.81, 3.85], [0.85, 8.86, 8.92], [2.73, 2.33, 0.04], [3.97, 10.78, 6.73], [1.21, 11.84, 9.85], [2.22, 10.71, 1.4]], "W": [[11.26, 1.06, 2.63], [4.99, 10.96, 11.21], [9.93, 2.45, 10.39], [5.37, 2.64, 1.86]]}}, "density": {"method": "The volume that VASP's r²SCAN+rVV10 gave after the learned potential's quench.", "known_error": "It was 4% from the measured density (root mean square) in 45 oxide glasses and dense films.", "g_per_cm3": 6.31}, "thermal_conductivity": {"method": "Calculated by the harmonic theory of Allen and Feldman, in r²SCAN+rVV10 without spin, by our plane-wave PAW DFT code. That relaxed the cell's atoms again at its volume, to 0.003 eV/Å, and found its force constants by perturbation theory, at 500 eV and Γ. They were interpolated to 4×4×4 wavevectors, with the long-ranged forces of the Born charges. A mode's diffusivity sums its couplings to the others by the heat flux, and we gave that sum's delta function a Gaussian's standard deviation of 0.93 meV, which is four spacings of the lower half of the modes. The modes have Bose–Einstein statistics, and the structure is frozen at every temperature. Anharmonicity, the long free paths of sound waves, any electrons' heat and a film's interfaces are left out.", "known_error": "It usually reads low, and it failed its check on films. For about 55 bulk oxide glasses at room temperature, it gave a median 0.8 of the measured value, and 0.65 to 1.1 for eight in ten. About a quarter of those were measured as diffusivities, which we multiplied by our own heat capacities. For 19 oxide and nitride films the median was 0.8 too, but that range was 0.5 to 1.6, and it predicted the changes between one laboratory's films no better than assuming none. In–Zn and In–Ga–Zn oxides read 0.45 to 0.75, and no oxide of Hf or Zr could be checked. Other temperatures are nearly unchecked, and the cold values can be much lower still, as Si₃N₄'s was at 100 K.", "at_300_k_w_per_m_k": 0.458, "along_x_y_and_z_at_300_k_w_per_m_k": [0.419, 0.429, 0.525], "by_temperature_w_per_m_k": {"100 K": 0.265, "150 K": 0.341, "200 K": 0.394, "250 K": 0.431, "300 K": 0.458, "400 K": 0.492, "500 K": 0.511, "600 K": 0.523}}, "dielectric_response": {"method": "Perturbation theory in r²SCAN+rVV10 by our DFT code, on a shifted 2×2×2 mesh, with the ions' part from the harmonic modes at Γ. One soft mode can dominate that part in a cell.", "known_error": "These weren't themselves checked against measurements. In 356 oxide cells both constants were a median 2% above those of a method in VASP, whose static constant erred by about 25% against measured oxides. That one was 1.6 to 1.8 times too high for five of nine films with much La or Zr, and only 0.4 to 0.6 of the four highest measured constants, those of Nb₂O₅, SrTa₂O₆, LaLuO₃ and a bismuth borate.", "electronic_dielectric_constant": 4.13, "static_dielectric_constant": 19.4, "mean_born_charges_e": {"Al": 2.96, "Bi": 4.15, "O": -2.15, "Te": 3.83, "W": 5.08}}, "notes_on_the_results": {"remarks": ["One melt gave no relaxation. The relaxation stalled."]}, "run_times": ["r²SCAN+rVV10 relaxation, perturbation theory with a field and Allen–Feldman sums in our DFT code (104 atoms): 770 s on 16 vCPUs (AMD EPYC)."]}